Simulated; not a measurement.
{"formula": "Cs2PdCrS4", "space_group": "Fddd", "property": "refractive index and optical absorption", "method": {"name": "r²SCAN+rVV10 by independent particles, moved to HSE06's gap, without excitons, local fields, phonons or spin–orbit coupling", "program": "dft"}, "notes": ["The onsets share the error of HSE06's gap. In our tests on eight compounds of Cr, Fe, Co or Ni without moments, HSE06's gap was always wider than the measured one, by 0.5 to 2.3 eV, about as much as it lay above plain r²SCAN's.", "Coordinates of k are in the reciprocal axes of the conventional cell."], "caution": "Some of these results are doubtful; see the notes after them.", "values": {"refractive_index_at_long_wavelengths": 2.67, "electronic_permittivity": 7.14, "refractive_index_at_589_nm": 3.09, "refractive_index_at_589_nm_by_polarisation": {"along a": 3.94, "along b": 2.35, "along c": 2.77}, "birefringence_at_long_wavelengths": 0.52, "birefringence_at_589_nm": 1.596, "abbe_number": null, "onset_of_direct_absorption_at_1_per_μm_eV": 1.17, "onset_above_band_gap_eV": 0.08, "onset_of_direct_absorption_at_10_per_μm_eV": 1.77, "direct_absorption_at_589_nm_per_μm": 18, "efficiency_of_an_ideal_solar_cell_0.5_μm_thick_by_direct_absorption_percent": 30.0}, "structure": {"origin_choice": 2, "cell": {"a": 5.453, "b": 14.008, "c": 23.411}, "sites": [["Cs", "16g", 0.125, 0.125, 0.3024], ["Pd", "8a", 0.125, 0.125, 0.125], ["Cr", "8b", 0.125, 0.125, 0.625], ["S", "32h", 0.0888, 0.2842, 0.8218]], "relaxed_in": "r²SCAN+rVV10", "starting_structure": "a calculated one from the Alexandria database"}, "ground_state": {"method": "r²SCAN+rVV10", "program": "dft", "energy_above_hull_meV_per_atom": 111, "magnetic_order": "none"}, "notes_on_the_results": {"notes": ["The shift to HSE06's gap, of 0.73 eV, is probably set by d or f levels. It would then be false for the other transitions, and this spectrum far from the real one.", "Every transition is moved up by 0.73 eV, which makes the least direct gap 1.16 eV, as in HSE06. The band gap in HSE06 is 1.09 eV, and without phonons nothing is absorbed between the two.", "The transition across r²SCAN+rVV10's least direct gap, at a point near k = (0.51, 0.03, 0.04), is weak: its Kane energy 2|p|²/m is 0.03 eV, as a mean over polarisations (0.00 along a, 0.10 along b and 0.00 along c). No transition at that point up to 3.0 eV higher has a mean Kane energy of 1 eV.", "Some polarisation reaches 1 per μm at 1.16 eV, and at 1.25 eV all of them do, a spread of 0.09 eV. By axis, it is first reached at 1.23 eV along a, 1.16 eV along b and 1.25 eV along c.", "Up to 8 eV, the mean ε₂, smoothed by 0.1 eV, has 5 peaks, of which the lowest in energy and the most prominent are 6.5 at 2.5 eV, 4.9 at 3.5 eV, 4.7 at 4.4 eV and 7.3 at 5.9 eV.", "Light of 589 nm lies above the direct gap, so the index there is the real part of a complex one, which we haven't tested and which can change fast with the wavelength. The mean index doesn't rise from 656 nm to 486, where it is 2.79 and 2.58, so it has no Abbe number.", "Sunlight (AM1.5G) offers 44.4 mA/cm² above the band gap of 1.09 eV, of which a film 500 nm thick on a mirror, with no reflection at its front, absorbs 41.1 by direct transitions. With only the radiative loss of a perfect absorber with that gap, a film's efficiency would be 30.0%. That is as uncertain as the absorption near the edge.", "The shift exceeds the gap that it corrects, so the strength of the absorption near the edge is uncertain.", "The remaining notes are on the crystal's structure and ground state.", "In r²SCAN+rVV10, a gap as narrow as this crystal's is often half the real one, or less."], "on_the_method": {"known_error": "In our test on pyrite, in which so large a shift was set by d levels, this method put the edge of absorption over 1 eV too high."}}, "run_times": {"this_property": ["HSE06 single point with band energies (16 atoms, 40 k-points, bands at 4 k-points): 32 s on 32 vCPUs (Intel Xeon).", "r²SCAN+rVV10 single point with independent-particle optics (16 atoms, 80 k-points, 40-point k-mesh for the optics, 174 bands, k·p interpolation between the k-points): 1.7 min on 4 vCPUs (Intel Xeon).", "r²SCAN+rVV10 single point with independent-particle optics (16 atoms, 80 k-points, 1 k-point for the optics, 41 empty bands): 29 s on 16 vCPUs (Intel Xeon).", "Together these used 32 vCPU-minutes."]}}